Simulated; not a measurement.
{"formula": "K2Cu3Ge5O14", "space_group": "P-1", "property": "effective masses", "method": {"name": "r²SCAN without spin–orbit coupling or phonons, as the bare bands' conductivity masses, averaged over each edge's carriers at 300 K", "program": "The DFT code and BoltzTraP2 26.3.1", "known_error": "We have no test on magnets or on bands as narrow as its electrons' and holes', whose masses depend strongly on the functional, and whose real carriers often hop as small polarons."}, "notes": ["A carrier's mass is the harmonic mean over directions.", "The distance to the next band is the least at one k-point, among the states within 0.1 eV of the edge.", "The moments are held in their order, which a real crystal may have lost at 300 K. Another order, even of nearly the same energy, can halve or double a heavy mass.", "Values are capped at 50 mₑ. A heavier mass is only rough, and the interpolation's noise can make it far too light.", "The remaining notes are on the crystal's structure and ground state.", "r²SCAN can choose the wrong magnetic order, or give one to a crystal that really has none."], "caution": "Some of these results are doubtful; see the notes after them.", "values": {"electron_mass_mₑ": 9.0, "electron_masses_by_direction_mₑ": {"at 23° from [1−10]": 4.4, "at 16° from [110]": 13, "at 6° from the normal to the ab plane": 38}, "electron_density_of_states_mass_mₑ": 5.3, "effective_density_of_conduction_states_at_300_K_per_cm3": 3.1e+20, "distance_to_the_next_conduction_band_of_its_spin_eV": 0.13, "hole_mass_mₑ": 34, "hole_masses_by_direction_mₑ": {"at 2° from a": 16, "at 7° from the normal to the ab plane": "over 50", "normal to the ac plane": "over 50"}, "hole_density_of_states_mass_mₑ": 13, "effective_density_of_valence_states_at_300_K_per_cm3": 1.2e+21, "distance_to_the_next_valence_band_of_its_spin_eV": 0.14}, "structure": {"cell": {"a": 6.236, "b": 7.182, "c": 7.867, "alpha": 81.12, "beta": 71.03, "gamma": 79.64}, "sites": [["K", "2i", 0.2718, 0.5161, 0.8418], ["Cu", "1a", 0, 0, 0], ["Cu", "2i", 0.3417, 0.0282, 0.6735], ["Ge", "1d", 0.5, 0, 0], ["Ge", "2i", 0.174, 0.7289, 0.3027], ["Ge", "2i", 0.2105, 0.2622, 0.3141], ["O", "2i", 0.055, 0.1855, 0.7819], ["O", "2i", 0.0797, 0.7189, 0.5433], ["O", "2i", 0.2291, 0.1739, 0.1154], ["O", "2i", 0.2698, 0.4972, 0.2338], ["O", "2i", 0.3167, 0.8946, 0.9076], ["O", "2i", 0.3974, 0.1576, 0.4352], ["O", "2i", 0.4282, 0.8272, 0.2182]], "relaxed_in": "r²SCAN", "starting_structure": "a calculated one from the Materials Project"}, "ground_state": {"method": "r²SCAN", "program": "dft", "energy_above_hull_meV_per_atom": 27, "magnetic_order": "antiferromagnetic"}, "notes_on_the_results": {"notes": ["Holes: 15.7 mₑ at 2° from a, 67 at 7° from the normal to the ab plane and 110 normal to the ac plane, with a harmonic mean of 34.3. Their density-of-states mass, with all bands and valleys, is 13.1 mₑ. At the edge's own wavevector, the next band of its spin lies 0.17 eV lower. Among the states within 0.1 eV of the edge, that vertical distance falls to about 0.14 eV.", "The gap of these bands, 1.63 eV, is well under HSE06's, 3.75, but HSE06 can overstate the gaps of such compounds, so either may be the nearer.", "The magnetic cell is twice as large as the crystal's primitive cell. That folds the bands, so the next band can be the same one, brought from another wavevector.", "The remaining notes are on the crystal's structure and ground state.", "Without a U, the gap in r²SCAN of a compound with moments on an open d shell can be several times too narrow."]}, "run_times": {"this_property": ["r²SCAN single point with band energies, 7 runs (48 atoms, 72 k-points, spin-polarised): from 63 s (bands at 1 k-point) to 4.9 min (bands at 160 k-points) on 16 vCPUs (AMD EPYC), summing to 23 min.", "BoltzTraP2, band interpolation and Boltzmann transport (48 atoms, 16 bands, 182 irreducible k-points): 4 s on 4 vCPUs (Intel Xeon).", "Together these used 6.2 vCPU-hours."]}}